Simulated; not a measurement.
{"formula": "YAu", "space_group": "Pm-3m", "property": "relaxed structure and ground state", "method": {"name": "r²SCANh", "program": "dft", "in_general": "The crystal is relaxed with density functional theory in a plane-wave PAW code, using r²SCANh, a hybrid of r²SCAN with a tenth of exact exchange, with spin. DFT starts from a learned potential's guess (PET-MAD or PET-OMat) where that lies near the starting structure, and from the starting structure too where the guess goes far. A few collinear magnetic orders are tried wherever a moment survives, and the relaxation keeps the starting symmetry unless such an order lowers it. All this is at 0 K, for perfectly ordered crystals, without zero-point energy, spin–orbit coupling, a Hubbard U or long-range dispersion forces. Here r²SCAN relaxes each crystal first and searches its magnetic orders. r²SCANh then relaxes it again on a coarser k-mesh, and its energy is corrected to the usual mesh by the change that r²SCAN shows between the two. That leaves an error of about 2 meV per atom in an insulator, and up to 20 in a metal. Where both functionals give a crystal no moments and a gap of over 0.15 eV, and r²SCAN shows that the coarser mesh displaces its structure, that is corrected in the same way."}, "notes": ["r²SCANh began from r²SCAN's result, and ran on a coarser k-mesh. Its energy is corrected to the usual mesh by the change that r²SCAN shows between the two, which in a metal leaves it uncertain by 5 to 20 meV per atom."], "values": {"volume_Å3_per_atom": 23.0, "density_g_per_cm3": 10.32, "formation_energy_eV_per_atom": -0.914, "band_gap_eV": 0.0, "magnetic_order": "none"}, "structure": {"cell": {"a": 3.583}, "sites": [["Y", "1a", 0, 0, 0], ["Au", "1b", 0.5, 0.5, 0.5]], "relaxed_in": "r²SCANh", "starting_structure": "a measured one from the Crystallography Open Database", "before_relaxation": {"space_group": "Pm-3m", "cell": {"a": 3.559}, "sites": [["Y", "1a", 0, 0, 0], ["Au", "1b", 0.5, 0.5, 0.5]]}}, "measured": ["Measured at an unlisted temperature: a = 3.559 Å (Chao et al., Journal of Applied Physics, 1963; COD 1510318). The relaxed volume is 2.0% larger."], "notes_on_the_results": {"notes": ["Relaxed YAu: space group Pm-3m, 2 atoms in the primitive cell, 23.00 Å³ per atom, 10.32 g/cm³", "Neighbours: Y has 8 Au at 3.10 Å and 6 Y at 3.58 Å. Au has 8 Y at 3.10 Å and 6 Au at 3.58 Å.", "Formation energy: −0.914 eV per atom, from hcp Y (space group P6_3/mmc, ferromagnetic in the lowest state that our search found in r²SCANh, unlike the real metal; the moments lower it by about 75 meV per atom) and fcc Au (space group Fm-3m).", "Magnetism: no moments. No lower state with moments came from a search in r²SCAN.", "r²SCAN had relaxed the crystal to 23.04 Å³ per atom.", "Band gap (r²SCANh): none, so it is a metal."]}, "run_times": {"this_calculation": ["r²SCAN single point, 12 runs: from 1 s (2 atoms, 1,372 k-points, light settings) to 9 s (4 atoms, 864 k-points, spin-polarised, light settings) on 4 vCPUs (AMD EPYC), summing to 37 s.", "r²SCAN relaxation, 2 runs (2 atoms, 4 steps): 5 s (2,048 k-points) and 8 s (4,394 k-points) on 4 vCPUs (AMD EPYC).", "r²SCANh relaxation (2 atoms, 11×11×11 k-mesh, 4 steps): 72 s on 16 vCPUs (AMD EPYC).", "Together these used 23 vCPU-minutes."]}}